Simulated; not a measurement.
{"formula": "CsGaThS4", "space_group": "P2_1/m", "property": "effective masses", "method": {"name": "r²SCAN+rVV10 without spin–orbit coupling or phonons, as the bare bands' conductivity masses, averaged over each edge's carriers at 300 K", "program": "The DFT code and BoltzTraP2 26.3.1", "known_error": "We have no test on the bands of thorium, whose masses depend strongly on the functional."}, "notes": ["A carrier's mass is the harmonic mean over directions.", "The distance to the next band is the least at one k-point, among the states within 0.1 eV of the edge.", "In reality an actinide's 5f bands are much changed by spin–orbit coupling and by correlation, which are left out, so the figures for any edge that is made of them are only a rough guide.", "Coordinates of k are in the reciprocal axes of the conventional cell.", "The remaining notes are on the crystal's structure and ground state.", "The gap in r²SCAN+rVV10 is typically 20 to 30% too narrow, by our tests."], "structure": {"cell": {"a": 6.514, "b": 6.687, "c": 9.436, "beta": 109.55}, "sites": [["Cs", "2e", 0.2463, 0.25, 0.4428], ["Ga", "2e", 0.715, 0.25, 0.8304], ["Th", "2e", 0.2653, 0.25, 0.9479], ["S", "2e", 0.9132, 0.25, 0.6785], ["S", "2e", 0.9357, 0.25, 0.0743], ["S", "4f", 0.4793, 0.5095, 0.802]], "relaxed_in": "r²SCAN+rVV10", "starting_structure": "a calculated one from the Alexandria database"}, "values": {"electron_mass_mₑ": 1.3, "electron_masses_by_direction_mₑ": {"along b": 0.8, "along a": 0.99, "normal to the ab plane": 24}, "electron_density_of_states_mass_mₑ": 2.3, "effective_density_of_conduction_states_at_300_K_per_cm3": 8.9e+19, "conduction_bottom_at": "near k = (0.47, 0, −0.2)", "distance_to_the_next_conduction_band_eV": 0.43, "hole_mass_mₑ": 0.8, "hole_masses_by_direction_mₑ": {"along b": 0.29, "along a": 3.2, "normal to the ab plane": 32}, "hole_density_of_states_mass_mₑ": 2.1, "effective_density_of_valence_states_at_300_K_per_cm3": 7.4e+19, "valence_top_at": "Γ", "distance_to_the_next_valence_band_eV": 0.38}, "ground_state": {"method": "r²SCAN+rVV10", "program": "dft", "energy_above_hull_meV_per_atom": 43, "magnetic_order": "none"}, "run_times": {"this_property": ["r²SCAN+rVV10 single point with band energies, 6 runs (14 atoms, 24 k-points): from 20 s (bands at 48 k-points) to 44 s (bands at 320 k-points) on 16 vCPUs (Intel Xeon), summing to 2.7 min.", "r²SCAN+rVV10 single point with band energies (14 atoms, 24 k-points, bands at 1 k-point): 12 s on 4 vCPUs (Intel Xeon).", "BoltzTraP2, band interpolation and Boltzmann transport (14 atoms, 4 bands, 721 irreducible k-points): 47 s on 4 vCPUs (AMD EPYC).", "Together these used 48 vCPU-minutes."]}}